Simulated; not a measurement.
{"formula": "YCuSnSe3", "space_group": "P2_1/m", "property": "lattice thermal conductivity", "of": {"temperature_K": 600}, "method": {"name": "the phonons' Boltzmann equation with three-phonon, four-phonon and isotope scattering, and wave-like tunnelling between branches, on forces from r²SCAN", "program": "The DFT code, phono3py 4.13 and FourPhonon 1.3, with our own scripts for the force constants", "known_error": "In our tests near 300 K, some in PBEsol, crystals that were too anharmonic for this method or had imaginary modes came out at 0.3 to 4 times the measured value."}, "notes": ["The crystal is taken as perfectly ordered, and any mixing of its elements on one kind of site, as in a solid solution, would usually lower the conductivity, and greatly if their masses differ widely.", "An element's sites are numbered in the order in which the structure lists them.", "Wavevectors q are in the reciprocal axes of the conventional cell.", "The values leave out spin–orbit coupling.", "The remaining notes are on the crystal's structure and ground state.", "r²SCAN puts Cu's and Ag's filled d levels too high, so such a compound's gap is typically 0.6 to 1.1 eV too narrow, and can close."], "caution": "Some of these results are doubtful; see the notes after them.", "values": {"conductivity_W_per_m_K": null}, "structure": {"cell": {"a": 4.146, "b": 10.649, "c": 6.991, "beta": 106.7}, "sites": [["Y", "2a", 0, 0, 0], ["Cu", "2e", 0.4377, 0.25, 0.9417], ["Sn", "2e", 0.6023, 0.25, 0.5153], ["Se", "2e", 0.0638, 0.25, 0.158], ["Se", "4f", 0.3651, 0.0658, 0.724]], "relaxed_in": "r²SCAN", "starting_structure": "a calculated one from the Alexandria database"}, "ground_state": {"method": "r²SCAN", "program": "dft", "energy_above_hull_meV_per_atom": 31, "magnetic_order": "none"}, "notes_on_the_results": {"notes": ["The conductivity isn't settled, since in displacements as large as thermal motion's at 600 K the cubic forces are 35.0% of the harmonic ones, and we trust force constants of the lattice at rest only up to 30%. The fitted force constants give no imaginary phonon.", "Its phonons' widths are on average 11.9% of their frequencies, where we trust this perturbation theory only up to 8%. The solution itself came to 0.67 W/(m K), as a mean over directions. That and the figures below may be far off, and count as no values. In our tests, crystals that were too anharmonic mostly came out at 0.4 to 0.9 times their measured conductivities, but CuI at 4 times. The force constants were fitted to the forces in 118 randomly displaced supercells, with Born charges found by perturbation theory with r²SCAN.", "By direction, the solution came to 0.80 W/(m K) along a, 0.71 along b and 0.55 along c, and its principal values are 0.51, 0.71 and 0.80. The lowest lies 5° from the normal to a and b.", "The heat capacity is 1.67 MJ/(m³ K). In displacements as large as classical thermal motion's, the cubic forces are 35% of the harmonic ones. The strongest bonds set that figure, which says little of a loosely held atom. Over all the modes, most of which carry little heat, the phonons' widths are on average 11.9% of their frequencies. Four-phonon collisions make 17% of the scattering of those that carry the heat.", "Half of the heat is carried by phonons below 28 cm⁻¹, and nine tenths below 119, in a spectrum that reaches 222. Half is carried by free paths of over 8.3 nm, in modes that hold 0.82% of the heat capacity. Half is carried by phonons that are faster than 1.7 km/s, and half by those that live longer than 5.0 ps. These medians follow whichever modes still carry the heat, so more scattering can raise them.", "By frequency, in steps of 20 cm⁻¹ from zero, the shares of the heat are 30, 37, 12, 5, 2, 6, 3 and 1%, with 5% above 160. By branch, counted from the lowest at each wavevector, the first 6 carry 24, 24, 22, 3, 4 and 1%, and the other 30 together 22%.", "These are the 8 modes with the largest shares of the heat on this mesh of 675 wavevectors, each with its number of equivalent wavevectors, its frequency, speed and lifetime, and their joint share: branch 3 at q = (0, 0, 1/9), ×2, 18 cm⁻¹, 3.2 km/s, 31 ps, 4.8%; branch 2 at q = (0, 1/5, 0), ×2, 12 cm⁻¹, 1.9 km/s, 44 ps, 3.0%; branch 1 at q = (1/15, 0, 0), ×2, 11 cm⁻¹, 1.9 km/s, 49 ps, 2.8%; branch 3 at q = (1/15, 0, −1/9), ×2, 25 cm⁻¹, 3.5 km/s, 13 ps, 2.4%; branch 2 at q = (1/15, 0, 0), ×2, 12 cm⁻¹, 2.1 km/s, 30 ps, 2.0%; branch 1 at q = (0, 1/5, 1/9), ×4, 15 cm⁻¹, 1.8 km/s, 19 ps, 1.8%; branch 3 at q = (0, 1/5, 0), ×2, 22 cm⁻¹, 2.7 km/s, 12 ps, 1.7%; branch 2 at q = (0, 0, 1/9), ×2, 12 cm⁻¹, 2.1 km/s, 23 ps, 1.5%. The modes nearest Γ also stand for the longer waves that the mesh misses, so their shares, and those of the lowest frequencies, depend on the mesh. The four-phonon rates are sampled at random, so the lifetime and share of a mode that is scattered mostly that way can be far off.", "It would be 17% higher without four-phonon scattering, the same with one isotope of each element, and 1% lower by relaxation times, which treat every collision as resisting the flow. Tunnelling between modes gives 32% of it, or 0.21 W/(m K), which is left out of the shares of the heat above. Our own correction for the longest sound waves, which phono3py's mesh samples poorly, gives 10% of the conductivity. In grains of 100 nm, whose walls scatter every phonon, it is 0.60 W/(m K), or 90% as much. That includes 0.21 W/(m K) of tunnelling, which was calculated again with the walls' scattering added to the modes' widths. Of the heat in those grains, tunnelling aside, half is carried below 33 cm⁻¹ and nine tenths below 120, and the lowest three branches carry 65%. With tunnelling, the conductivity within such a grain is 0.71 W/(m K) along a, 0.66 along b and 0.47 along c. Tunnelling isn't calculated again for the mean values without four-phonon scattering and with one isotope of each element, but is held at 0.21 W/(m K).", "By the fitted force constants, the lowest optical mode at Γ is 42 cm⁻¹, with 38% of its kinetic energy on Se (31% on Se2), 33% on Sn and 27% on Y; and the lowest mode of the waves that double the cell, at q = (0, 0, 1/2), is 14 cm⁻¹, moving the atoms mostly along b, with 39% of its kinetic energy on Se (33% on Se2), 38% on Sn and 17% on Y. Under 40 cm⁻¹ the fit can be off by tens of cm⁻¹, and can hide a weak instability. A mode can be low because its atoms are heavy, so these shares needn't show which atom is held most loosely.", "At 600 K its phonons are strongly damped. Heat then also shifts their frequencies, which is left out, and can change the value by a third or more.", "A separate calculation of its harmonic spectrum, by frozen waves, found no imaginary mode at its own wavevectors."]}, "run_times": {"this_property": ["Drawing of randomly displaced supercells: 1 s on 4 vCPUs (AMD EPYC).", "r²SCAN single point, 102 runs: from 7 s (36 atoms, 12 k-points) to 84 s (60 atoms, 24 k-points) on 16 vCPUs, summing to 49 min.", "r²SCAN single point, 20 runs: from 35 s (36 atoms, 2×2×2 k-mesh) to 58 s (36 atoms, 8 k-points) on 4 vCPUs (Intel Xeon), summing to 15 min.", "r²SCAN DFPT permittivity and Born charges with their ground state (12 atoms, 56 k-points, further k-points of its own for the field's response): 1.9 min on 16 vCPUs (Intel Xeon).", "phono3py and FourPhonon, phonon Boltzmann transport with three-phonon scattering and randomly sampled four-phonon processes, after a fit of force constants to given forces (12 atoms, 675 three-phonon q-points): 7.2 min on 16 vCPUs (AMD EPYC).", "Together these used 16 vCPU-hours."]}}